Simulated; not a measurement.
{"formula": "K2Li14Zr3O14", "space_group": "Immm", "property": "large polarons", "method": {"name": "r²SCAN, by Fröhlich's model and Feynman's solution of it, from the band masses, the Born charges and the vibrations at Γ", "program": "dft", "known_error": "In our tests on six simple semiconductors and halides, the electrons' coupling lay within 20% of the value that follows from measurements in five (listed by Devreese, arXiv:cond-mat/0004497) and was half of it in CuCl (whose measured phonon we took from memory), and holes, edges of d or f bands and compounds of Pb, Bi or Po weren't tested."}, "notes": ["Masses are in electron masses, at the polar phonons' energy from each band edge, and α is the Fröhlich coupling. The model leaves out short-range forces, which can trap a carrier whatever its α.", "Here k is in the reciprocal vectors of the cell that is given.", "The remaining notes are on the crystal's structure and ground state.", "The gap in r²SCAN is typically 20 to 30% too narrow, by our tests."], "values": {"electron_frohlich_coupling": 3.38, "electron_polaron_binding_meV": 233, "electron_polaron_mass_m_e": 2.3, "hole_frohlich_coupling": 6.7, "hole_polaron_binding_meV": null, "hole_polaron_mass_m_e": null, "mean_longitudinal_polar_phonon_meV": 65}, "structure": {"cell": {"a": 7.25, "b": 7.773, "c": 12.468}, "sites": [["K", "4e", 0.2623, 0, 0], ["Li", "4g", 0, 0.3458, 0], ["Li", "8l", 0, 0.3581, 0.2706], ["Li", "16o", 0.2274, 0.3411, 0.1354], ["Zr", "2c", 0.5, 0.5, 0], ["Zr", "4i", 0, 0, 0.2277], ["O", "4f", 0.2121, 0.5, 0], ["O", "8l", 0, 0.1799, 0.3721], ["O", "8l", 0, 0.2093, 0.129], ["O", "8m", 0.2863, 0, 0.2453]], "relaxed_in": "r²SCAN", "starting_structure": "a measured one from the Crystallography Open Database"}, "ground_state": {"method": "r²SCAN", "program": "dft", "energy_above_hull_meV_per_atom": 0, "magnetic_order": "none"}, "notes_on_the_results": {"notes": ["ε∞ is 3.12 and ε₀ is 12.0, and 1/ε∞ − 1/ε₀, as a mean over directions, is 0.236. The longitudinal polar modes that screen most lie between 30 and 94 meV. One mean stands for them only roughly.", "Electrons, at Γ: the conductivity mass is 1.1, and α uses ⟨√m⟩² = 0.90. Summed over the polar modes, α is 3.38, and with a mean phonon of 66 meV the length √(ħ/2mω) is 8.0 Å. The polaron is bound by 233 meV, and its mass is 2.3.", "Holes, at the zone-boundary point k = (0, 0, 1): the conductivity mass is 2.8, and α uses ⟨√m⟩² = 3.4. Summed over the polar modes, α is 6.70, and with a mean phonon of 65 meV the length √(ħ/2mω) is 4.1 Å. The polaron is bound by 497 meV, and its mass is 63. With the band's anisotropy, the coupling adds to the polaron's mass, to first order, as α = 9.75 would in a round band. By direction and band, the masses run from about 0.87 to 11 or more, so one mass stands for them only roughly. The polaron's binding and mass count as no value, since so strongly coupled a carrier may well trap itself and hop, which a large polaron's model doesn't describe. Many carriers would lie further from the edge than the band was followed, so the conductivity mass and the polaron's mass are rough.", "Each band within 0.12 eV of an edge is calculated out to 0.4 Å⁻¹ from it, and interpolated smoothly between the calculated directions. The conductivity mass is from the carriers' mean squared speed in those bands, by Boltzmann's weights. Their kT is set to two fifths of the phonons' energy, so that a parabolic band's current would be carried at that energy.", "For the coupling and the range of masses, a band is taken as a parabola in each direction, which understates α and the polaron's mass where it flattens further out. Where it doesn't reach the phonons' energy, the parabola is fitted where it comes nearest to that, and is rough. In the coupling, a split-off band counts by its Boltzmann factor at 300 K, or is left out if it's over 0.04 eV away and flat in some direction. A polaron's mass is the conductivity mass times the factor that Feynman's whole solution gives for the ellipsoid that best fits its band."]}, "run_times": {"this_property": ["r²SCAN DFPT Γ-point phonons, permittivity and Born charges with their ground state (33 atoms, 32 k-points, further k-points of its own for the field's response): 5.9 min on 4 vCPUs (Intel Xeon Platinum 8375C).", "r²SCAN single point with band energies, 2 runs (33 atoms, 32 k-points, bands at 56 k-points): 13 to 22 s each on 16 vCPUs (Intel Xeon).", "r²SCAN single point with band energies, 2 runs (33 atoms, 32 k-points, bands at 11 k-points): 11 to 12 s each on 4 vCPUs (AMD EPYC).", "Together these used 35 vCPU-minutes."]}}